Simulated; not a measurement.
{"formula": "C2H8Li2N10O3", "space_group": "P-1", "property": "Seebeck coefficient against doping and temperature", "of": {"carriers": "holes"}, "method": {"name": "Boltzmann equation at a constant relaxation time, on r²SCAN's bands with spin–orbit coupling and without rVV10", "program": "The DFT code and BoltzTraP2 26.3.1", "known_error": "In our only tests with gaps over 1 eV in r²SCAN, on three oxides and TiCoSb, whose gaps reach 2.2 eV, it fell short of all 14 measured coefficients, typically by a third. Our checks add no k-points between the lines that a note describes, so a value can occasionally be off by several times what they show, above all where many bands cross near an edge, as in a supercell."}, "notes": ["Each mass is that of one parabolic band with as many holes and the same conductivity or Seebeck coefficient.", "The values without an axis are for grains of all orientations side by side. In so low a symmetry the axes are the conductivity's principal ones, which are found anew at each doping and temperature.", "While one sign of carrier conducts, the coefficient depends on how the relaxation time changes with energy, and not on its length. The second set of values has scattering in proportion to the density of states, which in doped crystals missed measurements by more, nearly always falling short, and sometimes had the wrong sign.", "The highest power factor is sought among the dopings of 10¹⁷ to 10²¹ per cm³ that give the coefficient the carriers' own sign, and leave the Fermi level within 0.5 eV of the gap.", "Doping only moves the Fermi level in the static crystal's bands, which is crude at 10²¹ per cm³. Phonon drag and polarons are left out, and whether the crystal can be so doped or so heated isn't calculated.", "The remaining notes are on the crystal's structure and ground state.", "The gap in r²SCAN+rVV10 is typically 20 to 30% too narrow, by our tests."], "caution": "Some of these results are doubtful; see the notes after them.", "structure": {"cell": {"a": 6.665, "b": 7.668, "c": 9.929, "alpha": 83.77, "beta": 75.39, "gamma": 66.39}, "sites": [["Li", "2i", 0.0121, 0.361, 0.4263], ["Li", "2i", 0.071, 0.8625, 0.1663], ["C", "2i", 0.2975, 0.1493, 0.1122], ["C", "2i", 0.3192, 0.9457, 0.439], ["O", "2i", 0.1404, 0.5644, 0.7209], ["O", "2i", 0.2213, 0.488, 0.4188], ["O", "2i", 0.321, 0.6122, 0.1452], ["N", "2i", 0.1206, 0.1645, 0.9586], ["N", "2i", 0.1362, 0.0469, 0.6412], ["N", "2i", 0.1587, 0.0993, 0.5068], ["N", "2i", 0.1786, 0.067, 0.0734], ["N", "2i", 0.1996, 0.297, 0.9312], ["N", "2i", 0.2754, 0.8709, 0.6521], ["N", "2i", 0.3155, 0.2923, 0.0258], ["N", "2i", 0.3805, 0.1052, 0.229], ["N", "2i", 0.3922, 0.9326, 0.2958], ["N", "2i", 0.3958, 0.8021, 0.5252], ["H", "2i", 0.1513, 0.4771, 0.8014], ["H", "2i", 0.1977, 0.6582, 0.7341], ["H", "2i", 0.2752, 0.5398, 0.3295], ["H", "2i", 0.3113, 0.5099, 0.0987], ["H", "2i", 0.3568, 0.4, 0.4507], ["H", "2i", 0.4463, 0.6407, 0.0861], ["H", "2i", 0.5074, 0.1458, 0.2328], ["H", "2i", 0.4563, 0.1765, 0.7358]], "relaxed_in": "r²SCAN+rVV10", "starting_structure": "a measured one from the Crystallography Open Database"}, "values": {"net_doping_per_cm3": [1e+18, 1e+19, 1e+20, 1e+21], "seebeck_coefficient_microvolt_per_K": {"300 K": [736, 537, 338, 124], "600 K": [750, 552, 352, 143], "900 K": [780, 581, 383, 182]}, "seebeck_coefficient_with_scattering_by_density_of_states_microvolt_per_K": {"300 K": [754, 555, 356, 144], "600 K": [764, 566, 366, 158], "900 K": [817, 619, 421, 227]}, "seebeck_coefficient_by_axis_microvolt_per_K": {"best conducting": {"300 K": [735, 536, 336, 122], "600 K": [748, 549, 350, 140], "900 K": [778, 580, 381, 182]}, "second": {"300 K": [746, 547, 347, 135], "600 K": [758, 559, 360, 151], "900 K": [787, 588, 390, 186]}, "third": {"300 K": [718, 519, 319, 105], "600 K": [744, 545, 346, 139], "900 K": [767, 568, 370, 166]}}, "conductivity_over_relaxation_time_1e18_per_ohm_m_s": {"300 K": [0.0016, 0.016, 0.16, 1.4], "600 K": [0.00091, 0.0091, 0.09, 0.76], "900 K": [0.00063, 0.0063, 0.062, 0.54]}, "conductivity_over_relaxation_time_by_axis_1e18_per_ohm_m_s": {"best conducting": {"300 K": [0.0035, 0.035, 0.34, 2.9], "600 K": [0.0019, 0.019, 0.19, 1.6], "900 K": [0.0013, 0.013, 0.13, 1.1]}, "second": {"300 K": [0.0011, 0.011, 0.1, 0.93], "600 K": [0.00064, 0.0064, 0.063, 0.55], "900 K": [0.00046, 0.0046, 0.045, 0.4]}, "third": {"300 K": [0.00029, 0.0029, 0.029, 0.22], "600 K": [0.00015, 0.0015, 0.015, 0.12], "900 K": [0.0001, 0.001, 0.0099, 0.084]}}, "fermi_level_below_the_valence_band_top_eV": {"300 K": [-0.19, -0.13, -0.07, 0.0], "600 K": [-0.41, -0.29, -0.17, -0.04], "900 K": [-0.63, -0.46, -0.28, -0.08]}, "conductivity_mass_in_electron_masses": {"300 K": [18, 18, 18, 21], "600 K": [31, 31, 31, 37], "900 K": [45, 45, 46, 52]}, "seebeck_mass_in_electron_masses": {"300 K": [6.5, 6.5, 6.4, 4.7], "600 K": [3.6, 3.6, 3.6, 2.8], "900 K": [3.1, 3.1, 3.0, 2.7]}, "highest_power_factor_over_relaxation_time_1e10_W_per_m_K2_s": {"300 K": 2.8, "600 K": 1.8, "900 K": 1.8}, "doping_at_that_power_factor_per_cm3": {"300 K": 4e+20, "600 K": 5e+20, "900 K": 8e+20}, "seebeck_coefficient_at_that_power_factor_microvolt_per_K": {"300 K": 203, "600 K": 205, "900 K": 199}, "gap_of_these_bands_eV": 4.14}, "ground_state": {"method": "r²SCAN+rVV10", "program": "dft", "energy_above_hull_meV_per_atom": 210, "magnetic_order": "none"}, "notes_on_the_results": {"notes": ["The holes are so heavy that they may hop rather than move in bands, which the calculation assumes.", "The bands have a gap of 4.14 eV, against a gap of 4.14 eV without spin–orbit coupling.", "Within 0.3 eV of their top, the valence bands have maxima at the zone-boundary point k = (0, 0, 0.5) (one valley) and at Γ (one valley, 0.12 eV lower). Here k is in the reciprocal axes of the conventional cell. Valleys with a barrier of under 15 meV between them count as one. Where two bands cross, the interpolation can make the crossing look like a valley.", "The sums count the calculated bands' states within 1.2 eV of the band edges, with BoltzTraP2's limit on the Fermi function's argument (fd._FD_XMAX) set to 60. For the second set, our script finds the mean squared velocity at each energy in bins of 0.005 meV, on up to eight randomly shifted k-meshes.", "BoltzTraP2 interpolated the bands from 182 k-points that symmetry leaves distinct, and misses further points near the edges by about 1 meV. The crystal's lattice planes lie up to 9.6 Å apart, so each k-point near a band edge was put on a line of 12 across the zone, at right angles to those planes. As a check, the sums were repeated with lines of half as many, and with a Fourier series that is smoother from one line to the next, each time with other random shifts. That changes the given tables of Seebeck coefficients and conductivities by 1% or less, with a coefficient's size taken as at least 86 μV/K and at most 500."]}, "run_times": {"this_property": ["r²SCAN single point, 2 runs (50 atoms): 9 s (24 k-points) and 19 s (90 k-points) on 16 vCPUs (AMD EPYC).", "r²SCAN single point with band energies, 3 runs (50 atoms, 24 k-points): from 13 s (bands at 30 k-points) to 23 s (bands at 114 k-points) on 16 vCPUs (AMD EPYC), summing to 56 s.", "r²SCAN+SOC single point with band energies, 2 runs (50 atoms, 24 k-points): 43 s (bands at 40 k-points) and 68 s (bands at 46 k-points) on 16 vCPUs (Intel Xeon).", "r²SCAN+SOC single point with band energies (50 atoms, 24 k-points, bands at 142 k-points): 4.6 min on 16 vCPUs (Intel Xeon).", "BoltzTraP2, band interpolation and Boltzmann transport, 3 runs (50 atoms, 8 bands): from 14 s to 17 s (both of those: 182 irreducible k-points) on 4 vCPUs (AMD EPYC), summing to 46 s.", "BoltzTraP2, band interpolation and search for valleys (50 atoms, 8 bands, 46 irreducible k-points): 2 s on 4 vCPUs (AMD EPYC).", "Together these used 2.1 vCPU-hours."]}}